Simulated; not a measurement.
{"molecule": "HfCl3Br", "what": "How bromotrichlorohafnium ionises, takes up an electron and breaks into ions, in the gas", "formula": "BrCl3Hf", "about": "Each species is calculated as one molecule in vacuum, in its lowest form found. Molecules are chosen to fill series, and some have never been made.", "series": ["The ions of MCl3Br, in the gas", "The ions of HfCl3X, in the gas", "The ions of HfClₙBr, in the gas", "The ions of HfCl₄₋ₙBrₙ, in the gas", "Ions by the loss of Cl from MCl3Br, in the gas", "Ions by the loss of Cl from HfCl3X, in the gas", "Ions by the loss of Cl from HfClₙBr, in the gas", "Ions by the loss of Cl from HfCl₄₋ₙBrₙ, in the gas", "Ions by the loss of Br from MCl3Br, in the gas", "Ions by the loss of X from HfCl3X, in the gas", "Ions by the loss of Br from HfClₙBr, in the gas", "Ions by the loss of Br from HfCl₄₋ₙBrₙ, in the gas"], "method": {"program": "PySCF 2.15.1, with density fitting. Our own code converges most of its orbitals, by direct minimisation, moves the atoms, and does some of its sums in a faster order.", "structures": "Relaxed in ωB97X-D3(BJ) and def2-TZVP (def2-SVP on C and H past 12 atoms), with core potentials beyond Kr, and with diffuse s and p functions for an anion. Differences of its forces gave the harmonic vibrations. Hirshfeld's charges and spins rest on spherical, spin-restricted Hartree–Fock atoms in their ground configurations, with fractional fillings.", "search": "A neutral's shapes, conformers and spins were searched with the learned potential OrbMol-v2, and then with DFT. Each ion was relaxed in its likely spins, first in def2-SVP, from the neutral's structure, from forms that the potential proposed and, with up to 8 atoms, from stretched and bent ones. It's the lowest form that any start reached, even if its bonds changed. Other isomers weren't searched for, and may lie lower.", "energies": "Differences of single points on those structures, with all electrons and scalar relativity (X2C), in x2c-TZVPPall with diffuse s, p and d functions (on H, x2c-TZVPall with a diffuse s). Each electronic state is the lowest found in ωB97X-D3(BJ), and the other methods start from it. Open shells are unrestricted, and so is a singlet where that was found to lower it. The main method is ωB97M-V, whose VV10 term is added after convergence, and B2GP-PLYP is a double hybrid. Each species has the spin that is lowest in ωB97M-V, unless all three other functionals put another lower. PBE0, and r²SCAN more so, tend to spread a hole or an extra electron too widely, which makes such ions too stable. An anion counts only if it holds its electron, in ωB97M-V and at its own structure, since the energy of one that doesn't depends on the basis.", "CCSD(T)": "On BHandHLYP's determinant of the same state, in x2c-QZVPPall with diffuse s to f functions (on H, x2c-TZVPPall with diffuse s and p). The empty orbitals are cut to the natural ones with fillings over about 10⁻⁴, and MP2 adds the rest. The valence is correlated, with the outer core of groups 1 to 12 and the filled d shell of groups 13 and 14. It isn't extrapolated to a complete basis.", "shared_terms": "Every method's value includes the same spin–orbit shift, from two-component X2C with Boettger's screening, in a split-valence basis, with 30% exact and 70% non-collinear Slater exchange, whose spin part is scaled where a transition metal's spin would otherwise change. In tests that scaling itself lowered a state by up to 0.14 eV (2% of an ionisation energy), and which states had it isn't recorded. The shift can also miss much of a degenerate level's lowering, which matters most in small radicals of heavy metals. Adiabatic values and thresholds are for 0 K, with the same unscaled zero-point energies. Vertical ones have none. An affinity is positive where the anion lies below the neutral.", "neutrals_whose_search_was_refined_in_PBE0-D3(BJ)_in_dft": ["HfCl3Br", "HfCl2Br", "HfCl3"]}, "checks_against_measurements": ["On 24 measured vertical ionisation energies of transition metals' compounds (d⁰ and d¹⁰ halides and oxides, metallocenes and two carbonyls), ωB97M-V is off by a mean of 0.22 eV (2.3%), which passes the limit of 5% that was set beforehand, as do its trends. It had no case like this one, so this counts as unchecked.", "On 23 measured adiabatic ionisation energies of transition metals' compounds (small oxides, carbonyls, Cp compounds and three monofluorides), ωB97M-V is off by a mean of 0.22 eV (2.9%), which passes the limit of 5% that was set beforehand, as do its trends. It had no case like this one, so this counts as unchecked.", "On 36 measured adiabatic electron affinities of transition metals' compounds (mostly oxides and carbonyls, with only two halides), ωB97M-V is off by a mean of 0.20 eV (9.8%), which passes the limit of 12% that was set beforehand, as do its trends. It had no case like this one, so this counts as unchecked.", "On 14 measured vertical detachment energies (two thirds of them of metal halides' closed-shell anions), ωB97M-V is off by a mean of 0.13 eV (2.7%), but that is too few to judge. It gave no value for 1 more. Its mean signed error is -2.0%, and its largest is 0.22 eV. Its differences between related molecules are 17% off, and 5 of the 5 that are clearly not zero have the right sign. The other methods' mean errors are PBE0-D3(BJ) 11.1% on 14, r²SCAN-D4 15.0% on 14, B2GP-PLYP-D3(BJ) 5.4% on 14, CCSD(T) 1.2% on 14.", "On 16 measured thresholds of dissociative ionisation (of halomethanes, three hydrides and three carbonyls), ωB97M-V is off by a mean of 0.25 eV (2.1%), which passes the limit of 3% that was set beforehand, as do its trends. It had no case like this one, so this counts as unchecked.", "Vertical affinities and the other thresholds have no check of their own."], "check_of_the_search": "120 of these molecules, of up to 25 atoms, were drawn at random and calculated again from other starts, with twice the search. Of 63 main-group ones, 59 kept their ionisation energies and adiabatic affinity within 0.05 eV (about 0.5% of an ionisation energy), and in 1 a value changed by over 0.2 eV or only one search found the ion. Of 57 with a transition metal, 54 kept their ionisation energies and adiabatic affinity within 0.05 eV (about 0.5% of an ionisation energy), and in none a value changed by over 0.2 eV or only one search found the ion.", "check_in_a_second_code": "Psi4 1.11 repeated ωB97M-V's single points for 56 small molecules drawn at random, from its own first guess and with no search for the electronic state. Of 99 adiabatic ionisation energies and affinities, 88 agree within 0.02 eV (about 0.2% of an ionisation energy, or 1% of an affinity), and 9 differ by over 0.1 eV. In 8 of those Psi4's total energies are the higher, as they would be if it stopped in a higher state. The median difference is 0.3 meV. ", "ionisation": {"vertical_ionisation_energy": {"eV": {"ωB97M-V": 11.28, "PBE0-D3(BJ)": 11.0, "r²SCAN-D4": 10.76, "B2GP-PLYP-D3(BJ)": 11.28, "CCSD(T)": 11.37}, "agreement": "They agree on its sign, and span 0.61 eV (5% of ωB97M-V's).", "of_which_eV": {"spin–orbit": -0.11}}, "adiabatic_ionisation_energy": {"eV": {"ωB97M-V": 10.88, "PBE0-D3(BJ)": 10.74, "r²SCAN-D4": 10.74, "B2GP-PLYP-D3(BJ)": 10.9, "CCSD(T)": 10.99}, "agreement": "They agree on its sign, and span 0.25 eV (2% of ωB97M-V's).", "of_which_eV": {"zero-point": 0.0, "spin–orbit": -0.01}}, "the_ion's_relaxation_from_the_neutral's_structure_in_ωB97M-V_eV": -0.5, "the_orbital_that_is_emptied_in_ωB97M-V": {"percent_on": {"Br 4p": 79, "Cl 3p": 18}, "rms_radius_Å": 1.9, "without_that_electron_it_is_a": "doublet"}}, "attachment": {"vertical_electron_affinity": {"eV": {"ωB97M-V": 0.69, "PBE0-D3(BJ)": 0.65, "r²SCAN-D4": 0.56, "B2GP-PLYP-D3(BJ)": 0.49, "CCSD(T)": 0.51}, "agreement": "They agree on its sign, and span 0.20 eV (29% of ωB97M-V's).", "of_which_eV": {"spin–orbit": 0.06}}, "adiabatic_electron_affinity": {"eV": {"ωB97M-V": 1.23, "PBE0-D3(BJ)": 1.17, "r²SCAN-D4": 1.16, "B2GP-PLYP-D3(BJ)": 1.11, "CCSD(T)": 1.18}, "agreement": "They agree on its sign, and span 0.12 eV (10% of ωB97M-V's).", "of_which_eV": {"zero-point": 0.02, "spin–orbit": -0.02}}, "anion's_vertical_detachment_energy": {"eV": {"ωB97M-V": 2.33, "PBE0-D3(BJ)": 2.29, "r²SCAN-D4": 2.29, "B2GP-PLYP-D3(BJ)": 2.2, "CCSD(T)": 2.22}, "agreement": "They agree on its sign, and span 0.13 eV (6% of ωB97M-V's).", "of_which_eV": {"spin–orbit": 0.01}}, "the_ion's_relaxation_from_the_neutral's_structure_in_ωB97M-V_eV": -0.6, "the_extra_electron's_orbital_in_the_relaxed_anion_in_ωB97M-V": {"percent_on": {"Hf 5d": 61, "Hf 6s": 18, "Cl 3p": 8, "beyond the free atoms' filled and partly filled shells": 10}, "rms_radius_Å": 1.8, "without_that_electron_it_is_a": "singlet"}}, "breaking": {"a_threshold_is": "The least energy that an electron has to bring, for two parts at rest in their lowest forms. An ion can appear later than that, since no barrier or rate of breaking is calculated, and attachment happens only at the molecule's resonances, which aren't calculated either. A negative threshold means that the step gives out energy. To break a bond into neutrals or an ion pair, an electron usually has to excite the molecule first, which can take several eV more than the energy given. Only the breaks that are listed were calculated, and another, such as one within a ligand or the loss of H2 or HX, may need less.", "breaks": [{"parts": [{"species": "HfCl2Br", "name": "bromodichlorohafnium", "spins": {"HfCl2Br": "doublet", "HfCl2Br⁺": "singlet", "HfCl2Br⁻": "singlet"}, "in_ωB97M-V_eV": {"adiabatic ionisation energy": 7.72, "adiabatic electron affinity": 1.35}}, {"species": "Cl", "name": "chlorine atom", "spins": {"Cl": "doublet", "Cl⁺": "triplet", "Cl⁻": "singlet"}, "in_ωB97M-V_eV": {"adiabatic ionisation energy": 12.99, "adiabatic electron affinity": 3.59}}], "thresholds": [{"bond dissociation energy at 0 K": "HfCl3Br → HfCl2Br + Cl", "eV": {"ωB97M-V": 5.22, "PBE0-D3(BJ)": 5.18, "r²SCAN-D4": 5.24, "B2GP-PLYP-D3(BJ)": 5.26, "CCSD(T)": 5.19}, "agreement": "They agree on its sign, and span 0.08 eV (2% of ωB97M-V's).", "of_which_eV": {"zero-point": -0.04, "spin–orbit": -0.02}}, {"dissociative ionisation": "e⁻ + HfCl3Br → HfCl2Br⁺ + Cl + 2 e⁻", "eV": {"ωB97M-V": 12.94, "PBE0-D3(BJ)": 12.86, "r²SCAN-D4": 12.95, "B2GP-PLYP-D3(BJ)": 12.93, "CCSD(T)": 12.93}, "agreement": "They agree on its sign, and span 0.09 eV (1% of ωB97M-V's).", "of_which_eV": {"zero-point": -0.03, "spin–orbit": -0.04}, "dissociation_energy_of_HfCl3Br⁺_into_these_in_ωB97M-V_eV": 2.06}, {"dissociative ionisation": "e⁻ + HfCl3Br → HfCl2Br + Cl⁺ + 2 e⁻", "eV": {"ωB97M-V": 18.21, "PBE0-D3(BJ)": 18.15, "r²SCAN-D4": 18.27, "B2GP-PLYP-D3(BJ)": 18.14, "CCSD(T)": 18.09}, "agreement": "They agree on its sign, and span 0.18 eV (1% of ωB97M-V's).", "of_which_eV": {"zero-point": -0.04, "spin–orbit": 0.0}, "dissociation_energy_of_HfCl3Br⁺_into_these_in_ωB97M-V_eV": 7.33}, {"dissociative attachment": "e⁻ + HfCl3Br → HfCl2Br⁻ + Cl", "eV": {"ωB97M-V": 3.86, "PBE0-D3(BJ)": 3.97, "r²SCAN-D4": 4.13, "B2GP-PLYP-D3(BJ)": 3.91, "CCSD(T)": 3.73}, "agreement": "They agree on its sign, and span 0.40 eV (10% of ωB97M-V's).", "of_which_eV": {"zero-point": -0.06, "spin–orbit": -0.04}, "dissociation_energy_of_HfCl3Br⁻_into_these_in_ωB97M-V_eV": 5.1}, {"dissociative attachment": "e⁻ + HfCl3Br → HfCl2Br + Cl⁻", "eV": {"ωB97M-V": 1.63, "PBE0-D3(BJ)": 1.66, "r²SCAN-D4": 1.67, "B2GP-PLYP-D3(BJ)": 1.75, "CCSD(T)": 1.67}, "agreement": "They agree on its sign, and span 0.12 eV (7% of ωB97M-V's).", "of_which_eV": {"zero-point": -0.04, "spin–orbit": 0.02}, "dissociation_energy_of_HfCl3Br⁻_into_these_in_ωB97M-V_eV": 2.86}, {"ion pair": "e⁻ + HfCl3Br → HfCl2Br⁺ + Cl⁻ + e⁻", "eV": {"ωB97M-V": 9.35, "PBE0-D3(BJ)": 9.34, "r²SCAN-D4": 9.38, "B2GP-PLYP-D3(BJ)": 9.42, "CCSD(T)": 9.4}, "agreement": "They agree on its sign, and span 0.08 eV (1% of ωB97M-V's).", "of_which_eV": {"zero-point": -0.03, "spin–orbit": 0.0}}]}, {"parts": [{"species": "HfCl3", "name": "hafnium trichloride", "spins": {"HfCl3": "doublet", "HfCl3⁺": "singlet", "HfCl3⁻": "singlet"}, "in_ωB97M-V_eV": {"adiabatic ionisation energy": 7.78, "adiabatic electron affinity": 1.34}}, {"species": "Br", "name": "bromine atom", "spins": {"Br": "doublet", "Br⁺": "triplet", "Br⁻": "singlet"}, "in_ωB97M-V_eV": {"adiabatic ionisation energy": 11.71, "adiabatic electron affinity": 3.23}}], "thresholds": [{"bond dissociation energy at 0 K": "HfCl3Br → HfCl3 + Br", "eV": {"ωB97M-V": 4.45, "PBE0-D3(BJ)": 4.51, "r²SCAN-D4": 4.57, "B2GP-PLYP-D3(BJ)": 4.61, "CCSD(T)": 4.5}, "agreement": "They agree on its sign, and span 0.16 eV (4% of ωB97M-V's).", "of_which_eV": {"zero-point": -0.04, "spin–orbit": -0.13}}, {"dissociative ionisation": "e⁻ + HfCl3Br → HfCl3⁺ + Br + 2 e⁻", "eV": {"ωB97M-V": 12.23, "PBE0-D3(BJ)": 12.26, "r²SCAN-D4": 12.35, "B2GP-PLYP-D3(BJ)": 12.36, "CCSD(T)": 12.31}, "agreement": "They agree on its sign, and span 0.13 eV (1% of ωB97M-V's).", "of_which_eV": {"zero-point": -0.02, "spin–orbit": -0.14}, "dissociation_energy_of_HfCl3Br⁺_into_these_in_ωB97M-V_eV": 1.35}, {"dissociative ionisation": "e⁻ + HfCl3Br → HfCl3 + Br⁺ + 2 e⁻", "eV": {"ωB97M-V": 16.16, "PBE0-D3(BJ)": 16.26, "r²SCAN-D4": 16.39, "B2GP-PLYP-D3(BJ)": 16.28, "CCSD(T)": 16.18}, "agreement": "They agree on its sign, and span 0.23 eV (1% of ωB97M-V's).", "of_which_eV": {"zero-point": -0.04, "spin–orbit": -0.18}, "dissociation_energy_of_HfCl3Br⁺_into_these_in_ωB97M-V_eV": 5.28}, {"dissociative attachment": "e⁻ + HfCl3Br → HfCl3⁻ + Br", "eV": {"ωB97M-V": 3.11, "PBE0-D3(BJ)": 3.31, "r²SCAN-D4": 3.47, "B2GP-PLYP-D3(BJ)": 3.28, "CCSD(T)": 3.06}, "agreement": "They agree on its sign, and span 0.41 eV (13% of ωB97M-V's).", "of_which_eV": {"zero-point": -0.05, "spin–orbit": -0.14}, "dissociation_energy_of_HfCl3Br⁻_into_these_in_ωB97M-V_eV": 4.34}, {"dissociative attachment": "e⁻ + HfCl3Br → HfCl3 + Br⁻", "eV": {"ωB97M-V": 1.22, "PBE0-D3(BJ)": 1.25, "r²SCAN-D4": 1.25, "B2GP-PLYP-D3(BJ)": 1.37, "CCSD(T)": 1.24}, "agreement": "They agree on its sign, and span 0.15 eV (12% of ωB97M-V's).", "of_which_eV": {"zero-point": -0.04, "spin–orbit": 0.03}, "dissociation_energy_of_HfCl3Br⁻_into_these_in_ωB97M-V_eV": 2.45}, {"ion pair": "e⁻ + HfCl3Br → HfCl3⁺ + Br⁻ + e⁻", "eV": {"ωB97M-V": 9.0, "PBE0-D3(BJ)": 9.0, "r²SCAN-D4": 9.02, "B2GP-PLYP-D3(BJ)": 9.13, "CCSD(T)": 9.04}, "agreement": "They agree on its sign, and span 0.13 eV (1% of ωB97M-V's).", "of_which_eV": {"zero-point": -0.02, "spin–orbit": 0.01}}]}], "notes": ["In ωB97M-V the lowest dissociative ionisation here is e⁻ + HfCl3Br → HfCl3⁺ + Br + 2 e⁻, at 12.23 eV. It's the lowest in the other methods too.", "In ωB97M-V the lowest dissociative attachment here is e⁻ + HfCl3Br → HfCl3 + Br⁻, at 1.22 eV. It's the lowest in the other methods too."]}, "structures": [{"species": "HfCl3Br", "spin": "singlet", "in_ωB97X-D3(BJ)": {"parts": [{"part": "Hf", "count": 1, "Hirshfeld_charge_e": 0.62}, {"part": "Cl", "count": 3, "distances_Å": {"Hf–Cl": 2.313}, "Hirshfeld_charge_e": -0.16}, {"part": "Br", "count": 1, "distances_Å": {"Hf–Br": 2.46}, "Hirshfeld_charge_e": -0.14}], "angles_degrees": {"Br–Hf–Cl": [110], "Cl–Hf–Cl": [109]}, "zero_point_energy_eV": 0.121, "harmonic_wavenumbers_cm⁻¹": "83 84 100 102 104 278 398 405 405", "atoms_Å": "Hf 0.000 0.000 0.000; Cl 0.063 1.636 1.634; Cl -0.588 -2.020 0.961; Cl -1.569 0.575 -1.599; Br 2.215 -0.203 -1.052"}}, {"species": "HfCl3Br⁺", "spin": "doublet", "⟨S²⟩_in_ωB97M-V": 0.76, "starts_relaxed": {"by the learned potential": 22, "by DFT": 10}, "in_ωB97X-D3(BJ)": {"parts": [{"part": "Hf", "count": 1, "Hirshfeld_charge_e": 0.8, "Hirshfeld_spin": 0.0}, {"part": "Cl", "count": 2, "distances_Å": {"Hf–Cl": 2.269}, "Hirshfeld_charge_e": -0.06, "Hirshfeld_spin": 0.0}, {"part": "Cl", "count": 1, "distances_Å": {"Hf–Cl": 2.355}, "Hirshfeld_charge_e": 0.04, "Hirshfeld_spin": 0.33}, {"part": "Br", "count": 1, "distances_Å": {"Hf–Br": 2.573}, "Hirshfeld_charge_e": 0.26, "Hirshfeld_spin": 0.67}], "angles_degrees": {"Br–Hf–Cl": [71, 115], "Cl–Hf–Cl": [116]}, "zero_point_energy_eV": 0.117, "harmonic_wavenumbers_cm⁻¹": "52 60 84 96 131 208 373 438 449", "atoms_Å": "Hf 0.000 0.000 0.000; Cl 0.095 1.683 1.519; Cl -0.567 -2.036 0.826; Cl -0.876 0.551 -2.115; Br 1.905 -0.019 -1.730"}}, {"species": "HfCl3Br⁻", "spin": "doublet", "⟨S²⟩_in_ωB97M-V": 0.75, "starts_relaxed": {"by the learned potential": 22, "by DFT": 9}, "in_ωB97X-D3(BJ)": {"parts": [{"part": "Hf", "count": 1, "Hirshfeld_charge_e": 0.33, "Hirshfeld_spin": 0.84}, {"part": "Cl", "count": 3, "distances_Å": {"Hf–Cl": 2.412}, "Hirshfeld_charge_e": -0.33, "Hirshfeld_spin": 0.04}, {"part": "Br", "count": 1, "distances_Å": {"Hf–Br": 2.57}, "Hirshfeld_charge_e": -0.34, "Hirshfeld_spin": 0.04}], "angles_degrees": {"Br–Hf–Cl": [96, 140], "Cl–Hf–Cl": [97, 140]}, "zero_point_energy_eV": 0.099, "harmonic_wavenumbers_cm⁻¹": "54 71 82 95 114 217 315 324 328", "atoms_Å": "Hf 0.000 0.000 0.000; Cl 0.593 1.320 1.930; Cl -1.121 -1.765 1.196; Cl -1.484 0.048 -1.901; Br 2.164 0.435 -1.317"}}], "run_times": ["ωB97X-D3(BJ) relaxations of a neutral species, with its vibrations, and its single points in four functionals and with spin–orbit coupling, and its ions at that structure, its Hartree–Fock orbitals and its dipole in small fields, in PySCF, 2 runs (4 to 5 atoms): 387 to 569 s each on 8 vCPUs (AMD EPYC).", "CCSD(T) in a quadruple-zeta basis, in PySCF, 18 runs (4 to 5 atoms): 78 to 2,377 s each on 16 vCPUs (AMD EPYC, Intel Xeon).", "search over the ions' shapes, conformers and spins, with the learned potential OrbMol-v2, 3 runs (4 to 5 atoms): 16 to 20 s each on 4 vCPUs (AMD EPYC).", "ωB97X-D3(BJ) relaxations of a cation, with its vibrations, and its single points in four functionals and with spin–orbit coupling, in PySCF, 2 runs (4 to 5 atoms): 447 to 1,092 s each on 8 vCPUs (AMD EPYC).", "ωB97X-D3(BJ) relaxations of an anion, with its vibrations, and its single points in four functionals and with spin–orbit coupling, in PySCF, 2 runs (4 to 5 atoms): 558 to 814 s each on 8 vCPUs (AMD EPYC).", "ωB97X-D3(BJ) relaxations of a neutral species, with its vibrations, and its single points in four functionals and with spin–orbit coupling, and its ions at that structure, its Hartree–Fock orbitals and its dipole in small fields, in PySCF, 3 runs (1 to 4 atoms): 18 to 545 s each on 4 vCPUs (AMD EPYC).", "CCSD(T) in a quadruple-zeta basis, in PySCF, 6 runs (1 atoms): 6 to 16 s each on 4 vCPUs (AMD EPYC).", "ωB97X-D3(BJ) relaxations of a cation, with its vibrations, and its single points in four functionals and with spin–orbit coupling, in PySCF, 3 runs (1 to 4 atoms): 14 to 374 s each on 4 vCPUs (AMD EPYC).", "ωB97X-D3(BJ) relaxations of an anion, with its vibrations, and its single points in four functionals and with spin–orbit coupling, in PySCF, 3 runs (1 to 4 atoms): 13 to 726 s each on 4 vCPUs (AMD EPYC)."]}